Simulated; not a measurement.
{"step": "Mo(CH2CHCH2)Cp(CO)2* + O* → Mo(CH2CCH2)Cp(CO)2* + OH*", "covered_by": "O*, 18 in the cell, or 10.8 a nm²", "abbreviations": {"Cp": "cyclopentadienyl, C5H5"}, "face": "Mo(321)", "about": "Part of a network of reactions for the thermal atomic layer deposition of Mo on itself. The slab was cut from the crystal at rev-vdW-DF2's lattice (a = 3.149 Å), and is 8.2 Å thick, with its lowest 45% of atoms held. It has narrow (110) terraces, between close-packed steps. In rev-vdW-DF2's tests of this slab with Cl, CO and an adatom, a finer k-mesh than the energies' moved an energy of adsorption by up to 0.02 eV (0.9%), a wider cell (where the site was the same) by 0.010 eV (0.5%), and more held layers by 0.007 eV (0.4%), where the percentages are of those energies' mean size.", "method": "Plane-wave PAW DFT in our DFT code. rev-vdW-DF2 made the structures and vibrations, from starts that learned potentials proposed, and r²SCAN+rVV10, optB88-vdW and RPBE are single points on those structures. optB88-vdW is close kin to rev-vdW-DF2, so their agreement shows little. RPBE has no dispersion, so it binds large fragments too weakly, to the slab and to each other. A star marks what is adsorbed. Energies are electronic, with no zero-point energy unless they say so. PET-MAD ran with D3 dispersion. The slab is Mo99, with its lowest 45 atoms held, in a cell of 1.67 nm² by 25 Å, with a dipole correction. Its k-mesh is 2×2 shifted for structures and 2×2 shifted for energies, which are extrapolated from a Gaussian smearing of 0.2 eV. Each energy had a search for lower electronic states. rev-vdW-DF2's also tested for a magnet, and the other methods have spin only where it found one. In a bond or a structure the slab's atoms are marked (s) and the layer's (l), and z is from the slab's highest atom under the layer alone. Atoms count as bonded within 1.22 times the sum of their covalent radii plus 0.1 Å, and hollows of different stacking aren't told apart. Wavenumbers are with the slab held still, so by the reduced mass the stretch of a bond to one of its atoms is too low, by up to about half where that atom is much the lighter. The layer is held still too, so the stretch of a heavy atom's bond to one of its light atoms can be several times too low. The layer's copies are spectators, and whatever the equation names is added to them. Every structure has that same count, which stay whole on the slab but are arranged anew, and its energy is taken against the layer alone, as its own search arranged it, which needn't be the lowest way. What is added can squeeze the spectators into the rest of a small cell, which can cost more than on a wide face at this coverage. Only a metal atom that is added, bare or in a complex, may bond to spectators, and not if one of its ligands is their like. Any other bond to one counts as another species, and so as another step. Whether such a layer would form, or last at a process's temperature, isn't tested here. Each reactant and product is at its lowest found, in a cell of its own with the whole layer. But Mo(CH2CHCH2)Cp(CO)2* was sought by landing the free molecule, so a lower form may lie behind a barrier. A path may pass through such a form, and the values still count from the given one.", "the_layer_alone_in_rev-vdW-DF2": {"copies_by_their_bonds": {"O to 3 Mo": 18}}, "search": "The learned potential PET-MAD began 18 scans and 40 guesses with the bonds half made, tried tops in 64 further arrangements of the spectators, and refined the lowest. Another search began from a low pose of Mo(CH2CHCH2)Cp(CO)2* that DFT had relaxed. DFT tried only the lowest few paths, and a lower one may exist. Moves between sites, of the spectators too, are taken to be faster than the step.", "known_errors": ["Against 15 barriers of small molecules on Ru, Rh, Ir and NiAl, derived from measurements (three are those of functionals that match molecular beams, one of them RPBE), the mean absolute error was 0.41 eV (46% of the mean size) in rev-vdW-DF2, 0.50 (55%) in r²SCAN+rVV10, 0.35 (39%) in optB88-vdW and 0.16 (18%) in RPBE. On average rev-vdW-DF2 put the 7 from the gas 0.56 eV (77%) too low, the 5 splittings on the surface 0.29 eV (31%) too low and the 3 recombinations 0.28 eV (22%) too high. In rev-vdW-DF2, 29 differences between them of over 0.2 eV (0.87 on average) were 58% off, and 86% had the right sign. So rev-vdW-DF2 missed our pass mark (0.2 eV and 25%, with differences under 50% off and 85% right in sign). RPBE met it. Trends between faces are barely tested. No measured case had a halogen, a precursor or a large ligand, or was on Mo or a silicide.", "In all 26 whole reactions that were checked against tabulated enthalpies (of metal halides, carbonyls and RuO₄), all four methods put the way from the gaseous precursor to the film too far uphill, by a mean 1.6 to 1.9 eV a molecule (47% to 57% of the mean size). Their spread doesn't show this error, and how it's shared among the steps is unknown.", "That check is of clean faces. Among spectators only two values were checked, water's binding among O on Ru and CO's barrier to burning among O on Rh (with 0.44 of a layer, against the measured 0.5), and the mean absolute error was 0.18 eV (20% of the mean size) in rev-vdW-DF2, 0.33 (37%) in r²SCAN+rVV10, 0.18 (21%) in optB88-vdW and 0.27 (30%) in RPBE. These are too few for a pass.", "A lower arrangement may exist. A fragment that is no step's reactant has seldom had such a start.", "Of 161 random states and tops on covered faces, a search twice as long from another seed found one lower by over 0.1 eV for 29 (18%), by 1.12 eV at most, and only a higher one for 25. It found one for 1 of the 2 that had none.", "In 14 random cases with no spin in the narrower cells, VASP's r²SCAN+rVV10 gave the saddles' heights over their two ends within 0.008 eV of this program's on average (1.0% of their mean size), and 0.04 eV at worst."], "outcome": "The top is a saddle that was converged on DFT's forces, with a negative curvature along its mode. DFT relaxations from its two sides gave the structures before and after it. Those could stop at 0.05 eV/Å, so either may be a shelf and no true minimum.", "top_above_the_reactants_eV": {"covered": {"r²SCAN+rVV10": 2.63, "optB88-vdW": 3.24, "RPBE": 4.79}}, "rates": {"about": "By transition-state theory, at kT/h over the highest in free energy of the top and the two sides, with no tunnelling, diffusion or count of equivalent paths. Where two fragments meet, a constant is per site, and is to be multiplied by both coverages. The adsorbate's atoms vibrate harmonically on a rigid slab, with imaginary modes and those under 50 cm⁻¹ raised to that, which understates the entropy of what is loosely bound. They leave out the layer's own vibrations and the entropy of its arrangements. The products apart have no energy here, so no rise to them is counted.", "°C": [200, 300, 400], "forward": {"rev-vdW-DF2_zero_point_change_to_the_top_eV": -0.28, "rev-vdW-DF2_prefactor_over_the_top_at_300_°C_per_s": "4.6e+09", "log10_rate_constant_per_s": {"rev-vdW-DF2": [-16.0, -11.5, -8.4], "r²SCAN+rVV10": [-15.4, -11.0, -7.9], "optB88-vdW": [-21.9, -16.4, -12.5], "RPBE": [-38.4, -30.0, -24.1], "range": [23.0, 19.0, 16.2], "range_without_RPBE": [6.5, 5.4, 4.6]}}}, "in_rev-vdW-DF2": {"apart": {"Mo(CH2CHCH2)Cp(CO)2*": "O to 1 Mo", "O*": "O to 3 Mo"}, "along_the_path": {"before": {"eV_against_the_top_on_the_structures_mesh": -0.92, "parting_C5–H6_Å": 1.08, "forming_H6–O24_Å": 2.07, "bonded": "Mo to 5 Mo; C to 2 Mo (×3); H to 1 Mo; C to 1 Mo (×4); C to 4 Mo; O to 1 Mo; O to 2 Mo"}, "top": {"eV_against_the_top_on_the_structures_mesh": 0.0, "parting_C5–H6_Å": 1.42, "forming_H6–O24_Å": 1.23, "bonded": "Mo to 6 Mo; C to 2 Mo (×3); H to 1 Mo; C to 1 Mo (×4); C to 4 Mo; O to 1 Mo; O to 2 Mo"}, "after": {"eV_against_the_top_on_the_structures_mesh": -0.57, "parting_C5–H6_Å": 2.26, "forming_H6–O24_Å": 0.99, "bonded": "Mo to 6 Mo; C to 2 Mo (×3); H to 1 Mo; C to 1 Mo (×4); C to 4 Mo; O to 1 Mo; O to 2 Mo"}}, "at_the_top": {"bonds_to_the_slab_Å": {"Mo1–Mo(s)": [2.7, 2.7, 2.9, 3.05, 3.07, 3.41], "C2–Mo(s)": [2.36, 2.38], "H3–Mo(s)": [2.16], "C10–Mo(s)": [2.21], "C12–Mo(s)": [2.35, 2.51], "C14–Mo(s)": [2.22], "C16–Mo(s)": [2.28], "C18–Mo(s)": [2.46, 2.58], "C20–Mo(s)": [2.08, 2.16, 2.24, 2.32], "O21–Mo(s)": [2.2], "C22–Mo(s)": [2.56], "O24–Mo(s)": [1.99, 2.01]}, "own_bonds_Å": {"Mo1–C5": 2.29, "C2–C5": 1.51, "C5–C7": 1.37, "C10–C12": 1.43, "C12–C14": 1.49, "Mo1–C16": 2.33, "C14–C16": 1.48, "Mo1–H17": 2.04, "C10–C18": 1.44, "C16–C18": 1.49, "Mo1–C20": 2.17, "Mo1–O21": 2.13, "C20–O21": 1.37, "Mo1–C22": 2.03, "C22–O23": 1.16, "H6–O24": 1.23}, "bader_charge_e": -2.75, "bader_charges_e": {"Mo1": 0.96, "C2": -0.4, "C5": -0.36, "C7": -0.07, "C10": -0.12, "C12": -0.24, "C14": -0.22, "C16": -0.33, "C18": -0.25, "C20": -0.38, "O21": -1.01, "C22": 0.7, "O23": -1.06, "O24": -0.99}, "work_function_eV": {"the_layer_alone": 5.27, "with_it": 5.3}, "wavenumbers_cm-1": "1278i 86 105 129 131 158 177 179 201 208 220 232 258 282 292 325 350 360 369 376 392 421 437 458 478 501 513 531 572 592 599 615 618 674 740 754 812 862 895 904 914 927 933 950 997 1025 1046 1054 1061 1090 1125 1131 1175 1179 1219 1255 1266 1315 1331 1341 1381 1510 1890 2538 2852 2925 2992 3072 3098 3110 3127 3135", "to_the_nearest_spectators_Å": ["H3–O(l) 2.14", "C10–O(l) 2.40", "C14–O(l) 2.54"]}}, "notes": ["Mo(CH2CHCH2)Cp(CO)2* is bound differently on the clean face (Mo to 6 Mo; C to 3 Mo (×3); H to 1 Mo (×3); C to 1 Mo (×6); C to 2 Mo; O to 1 Mo (×2)), so the two faces' values are of unlike states.", "Some of the clean face's values are from a cell of another width.", "The clean face's top is no saddle.", "The two faces' tops are bound in unlike ways, so their difference includes a change of path."], "doubts": ["Some of these results are doubtful; see the notes after them."], "notes_on_the_results": {"doubts": ["In rev-vdW-DF2 1 of 5 starts of Mo(CH2CHCH2)Cp(CO)2* didn't stay as they were. The lowest of those became Mo(CH2CHCH2)(CO)2* + (Cp)*, 2.06 eV above the given state, which may be short-lived.", "On PET-MAD 8 of 56 starts of Mo(CH2CHCH2)Cp(CO)2* broke up, so it may split where it reaches the slab, as most of those starts put it in a ready hole in the layer. Its state is only the lowest that stayed whole.", "Mo(CH2CHCH2)Cp(CO)2* on the clean face has a ring that lies on the slab, and holds its Mo by only one carbon, so it's well on the way to splitting.", "In rev-vdW-DF2 1 of 5 starts of Mo(CH2CHCH2)Cp(CO)2* on the clean face didn't stay as they were. The lowest of those became MoCp(CO)2* + CH2CHCH2*, 0.60 eV above the given state, which may be short-lived."]}, "run_times": ["a search for a fragment's layers with the learned potential PET-MAD (139 atoms): 3,742 s on 16 vCPUs (AMD EPYC).", "anneals by molecular dynamics, and relaxations with a learned potential, and not DFT (117 atoms): 138 s on one shared H100.", "relaxations with a learned potential, and not DFT (117 atoms): 1 s on one shared H100.", "rev-vdW-DF2 relaxation of a slab in our DFT code, 4 runs (117 atoms): 170 to 453 s each on 16 vCPUs (AMD EPYC, Intel Xeon).", "rev-vdW-DF2 single point on a slab in our DFT code, with a search for lower electronic states, 3 runs (117 to 141 atoms): 55 to 623 s each on 16 vCPUs (AMD EPYC).", "a search for a fragment's poses with the learned potential PET-MAD (122 atoms): 4,320 s on 16 vCPUs (Intel Xeon).", "a search for a step's saddles with the learned potential PET-MAD, 3 runs (123 to 141 atoms): 2,076 to 3,086 s each on 16 vCPUs (AMD EPYC).", "a search for a fragment's poses among spectators with the learned potential PET-MAD (140 atoms): 3,050 s on 16 vCPUs (Intel Xeon).", "rev-vdW-DF2 search for a saddle and its ends in our DFT code, with the learned potential PET-MAD choosing the steps, 2 runs (141 atoms): 1,220 to 4,233 s each on 16 vCPUs (AMD EPYC, Intel Xeon).", "r²SCAN+rVV10 single point on a slab in our DFT code, with a search for lower electronic states, 2 runs (117 to 141 atoms): 299 to 479 s each on 16 vCPUs (AMD EPYC, Intel Xeon).", "optB88-vdW single point on a slab in our DFT code, with a search for lower electronic states, 2 runs (117 to 141 atoms): 70 to 116 s each on 16 vCPUs (AMD EPYC, Intel Xeon).", "RPBE single point on a slab in our DFT code, with a search for lower electronic states, 2 runs (117 to 141 atoms): 59 to 73 s each on 16 vCPUs (AMD EPYC).", "rev-vdW-DF2 force constants of an adsorbate by finite differences in our DFT code, 4 runs (141 atoms): 1,235 to 4,646 s each on 16 vCPUs (AMD EPYC, Intel Xeon)."]}